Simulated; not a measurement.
{"formula": "SrVCoAs2", "space_group": "I-4m2", "property": "orbital make-up of the electronic states", "method": {"name": "r²SCAN, with Löwdin's projections of the states", "program": "our DFT code", "known_error": "In our tests on 61 crystals, our DFT code and VASP agreed within 0.05 eV on a centre and 1 point on a share nine times in ten, but another choice of orbitals often changes a share by 10 to 60% of itself, and typically moves a centre by 0.1 eV, or by 0.3 for an early metal's d and 0.7 for a metal's p."}, "notes": ["Our DFT code projects the states on free atoms' orbitals, made orthogonal by Löwdin's method, and our own script averages over energy, so counts and shares are approximate.", "A shell's centre is the mean energy of the middle 80% of its filled states, over all its element's atoms, and its marks are the means around their 10% and 90% points. Its count includes its share of the bonds, so a formally empty shell has one too.", "Energies are from the Fermi level, and states are counted down to −12 eV, or −17 for V 3d, As 4s and As 4p. A shell may have gaps between its marks, so its centre is a mean and needn't be a level. Weight in a distant band can pull a mark far out, and the centre too.", "Densities of states are of both spins, and are converged to about 5%, except beside narrow peaks and in dips. Those at the Fermi level are averaged over about 0.1 eV, so beside a steep edge they take in its tail.", "The rest of the states lies in shells that aren't named, such as most elements' outer s, or in no orbital, as between the atoms. Most metals' empty p shells aren't projected on, so their neighbours' counts and shares take in part of that weight.", "The empty d shell of Sr is projected on for the shares, and not for the counts.", "The d shell of Sr is wide enough to take in part of the neighbours' states, so its weight at the Fermi level can be too high.", "The remaining notes are on the crystal's structure and ground state.", "r²SCAN puts the magnetic metals Cr, Fe and Co too low in energy beside many of their compounds, so one that has been made can seem unstable, most of all where that element is among its competing phases.", "r²SCAN can give a metal moments that are too large, or that the real one lacks, and can choose the wrong order."], "structure": {"cell": {"a": 3.912, "c": 13.088}, "sites": [["Sr", "2a", 0, 0, 0], ["V", "2c", 0, 0.5, 0.25], ["Co", "2d", 0, 0.5, 0.75], ["As", "4e", 0, 0, 0.3619]], "relaxed_in": "r²SCAN", "starting_structure": "a calculated one from the Alexandria database"}, "values": {"filled_shells": {"V 3d": {"electrons_per_atom": 4.0, "centre_eV": -1.96, "lower_mark_eV": -4.7, "upper_mark_eV": -0.4}, "Co 3d": {"electrons_per_atom": 7.8, "centre_eV": -2.33, "lower_mark_eV": -4.2, "upper_mark_eV": -0.6}, "As 4s": {"electrons_per_atom": 1.7, "centre_eV": -11.44, "lower_mark_eV": -12.1, "upper_mark_eV": -8.4}, "As 4p": {"electrons_per_atom": 4.2, "centre_eV": -3.47, "lower_mark_eV": -5.1, "upper_mark_eV": -1.4}}, "states_at_the_fermi_level_per_eV_per_atom": 0.45, "mean_states_per_eV_per_atom_in_ranges_from_the_fermi_level": {"−1.5 to 0 eV": 0.75, "−0.3 to 0 eV": 0.53, "0 to 0.3 eV": 0.42, "0 to 1.5 eV": 0.75}, "shares_at_the_fermi_level_percent": {"Co 3d": 45, "V 3d": 44, "As 4p": 6, "Sr 4d": 2, "As 4s": 1, "the rest": 3}, "states_at_the_fermi_level_per_eV_per_atom_of_its_element": {"Sr 4d": 0.039, "V 3d": 0.98, "Co 3d": 1.01, "As 4s": 0.007, "As 4p": 0.064}}, "ground_state": {"method": "r²SCAN", "program": "our DFT code", "energy_above_hull_meV_per_atom": 39, "magnetic_order": "ferrimagnetic"}, "notes_on_the_results": {"notes": ["Within 1.5 eV of the Fermi level the density of states, per eV and atom and averaged over about 0.1 eV, is highest (1.27) at −1.20 eV. It stays above half of that from −1.88 to −0.83 eV, which reaches beyond those 1.5 eV. Within 1.5 eV of the Fermi level it is lowest (0.40) at +0.15 eV."]}, "run_times": {"this_property": ["Our DFT code, r²SCAN single point with density of states, 2 runs (5 atoms, 10×10×10 k-mesh, 18×18×18 k-mesh for the density of states, spin-polarised): 69 s to 1.9 min each on 16 vCPUs (Intel Xeon).", "Of these, the runs added for the analysis of the shells (methods run: r²SCAN) used 18 vCPU-minutes.", "Of these, the runs added for the analysis of the Fermi level (methods run: r²SCAN) used 30 vCPU-minutes.", "A calculation may also rest on runs that weren't added for it."]}}